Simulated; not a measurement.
{"formula": "CuTi4N2S", "space_group": "P-6m2", "property": "Bader charges", "method": {"name": "r²SCAN, with Bader's analysis of the density", "program": "our DFT code", "known_error": "In our tests on over 100 crystals, our DFT code's and VASP's mean charges of an element differed by 0.01 e in the median, and by about 0.3 e at most, in perchlorates, where our DFT code's match a calculation with all the electrons."}, "notes": ["Sites are numbered by element in the order of the structure's list, and are given only where an element's atoms differ by 0.05 e or more.", "A Bader charge is not an oxidation state: in a salt it's usually smaller, and in an alloy it also counts how the atoms share the space.", "Our own script averages the atoms' charges, and gives any maximum of the density on a bond between two like atoms of a non-metal or metalloid to those atoms.", "Electrons between the atoms, as in an electride, count as an atom's unless the density has a maximum there."], "values": {"mean_charges_e": {"Cu": -1.1, "Ti": 1.56, "N": -1.9, "S": -1.34}, "charges_of_unlike_sites_e": {"Ti1": 1.6, "Ti2": 1.52}, "mean_basin_volumes_Å3": {"Cu": 19.9, "Ti": 9.2, "N": 11.6, "S": 17.9}}, "structure": {"cell": {"a": 3.075, "c": 11.948}, "sites": [["Cu", "1a", 0, 0, 0], ["Ti", "2g", 0, 0, 0.3573], ["Ti", "2h", "1/3", "2/3", 0.1693], ["N", "2i", "2/3", "1/3", 0.2603], ["S", "1d", "1/3", "2/3", 0.5]], "relaxed_in": "r²SCAN", "starting_structure": "a calculated one from the Open Quantum Materials Database"}, "ground_state": {"method": "r²SCAN", "program": "our DFT code", "energy_above_hull_meV_per_atom": 110, "magnetic_order": "none"}, "run_times": {"this_property": ["Our DFT code, r²SCAN single point with Bader charges (8 atoms, 1,280 k-points): 31 s on 4 vCPUs (Intel Xeon)."]}}